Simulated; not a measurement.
{"formula": "As2TeSe2", "space_group": "R-3m", "property": "phonon spectrum", "method": {"name": "harmonic phonons by finite displacements in r²SCAN+rVV10", "program": "Our DFT code for the forces and phonopy 4.13 for the interpolation, with our own scripts for the force constants and sums", "known_error": "In our tests of r²SCAN, 11 of 136 crystals with a measured structure had an imaginary mode, and in 7 crystals whose lowest mode was at 20i to 73i cm⁻¹, VASP's lay within 9 cm⁻¹ of it."}, "notes": ["The force constants are from frozen waves at 4 distinct wavevectors, on a superlattice that is at least 7 Å across.", "The LO–TO splitting is from Born charges and ε∞ found by perturbation theory in our DFT code with r²SCAN.", "The zone's boundary is listed only where a wave doubles the cell.", "The dispersion's lines are in the reciprocal axes of the conventional cell, and run from Γ up to the wave that doubles the primitive cell. A point with * is interpolated, which is least sure for the lowest branches, and can make a real mode imaginary. At ζ = 0 the longitudinal modes have their shift for that direction. On a superlattice under 10 Å across, a low mode with * can be off by half or more, as one was in our test of HfVGe.", "A negative frequency is an imaginary one.", "Wavevectors q are in the reciprocal axes of the conventional cell.", "The values leave out spin–orbit coupling."], "caution": "Some of these results are doubtful; see the notes after them.", "structure": {"cell": {"a": 3.872, "c": 28.462}, "sites": [["As", "6c", 0, 0, 0.4009], ["Te", "3a", 0, 0, 0], ["Se", "6c", 0, 0, 0.2161]], "relaxed_in": "r²SCAN+rVV10", "starting_structure": "a calculated one from the Alexandria database"}, "values": {"has_imaginary_modes": true, "most_imaginary_frequency_cm-1": -87, "most_imaginary_at": "Γ", "highest_frequency_cm-1": 232, "optical_frequencies_at_gamma_cm-1": [-87, -87, 67, 67, 98, 121, 121, 132, 142, 142, 205, 231], "frequencies_at_zone_boundary_cm-1": {"q = (0, 1/2, 1)": [-79, -54, 82, 83, 85, 88, 101, 101, 121, 126, 130, 132, 136, 177, 209], "q = (1/2, 0, 1/2)": [-75, -73, 76, 83, 90, 96, 106, 106, 110, 124, 131, 132, 136, 171, 209], "q = (0, 0, 3/2)": [-44, -44, 30, 37, 37, 66, 66, 90, 122, 122, 137, 137, 140, 217, 232]}, "dispersion_cm-1": {"(ζ, 0, 0)": {"ζ = 0": [-87, 0, 0, 0, 67, 67, 98, 121, 121, 132, 142, 142, 173, 205, 231], "ζ = 3/8*": [-58, -48, 77, 81, 88, 90, 95, 112, 117, 120, 125, 134, 151, 178, 206], "ζ = 3/4*": [37, 42, 65, 69, 84, 89, 99, 100, 114, 119, 123, 163, 176, 190, 204], "ζ = 9/8*": [-39, 27, 42, 53, 71, 78, 88, 117, 122, 127, 130, 145, 177, 208, 219], "ζ = 3/2": [-79, -54, 82, 83, 85, 88, 101, 101, 121, 126, 130, 132, 136, 177, 209]}, "(ζ, ζ, 0)": {"ζ = 0": [-87, 0, 0, 0, 67, 67, 98, 121, 121, 132, 142, 142, 173, 205, 231], "ζ = 1/6*": [30, 34, 59, 74, 82, 92, 100, 104, 110, 119, 121, 166, 168, 185, 189], "ζ = 1/4*": [-25, 49, 66, 86, 87, 93, 109, 110, 111, 115, 116, 137, 150, 169, 179], "ζ = 1/3*": [48, 51, 79, 80, 95, 97, 98, 110, 110, 116, 116, 141, 148, 157, 158], "ζ = 1/2": [-79, -54, 82, 83, 85, 88, 101, 101, 121, 126, 130, 132, 136, 177, 209]}, "(0, 0, ζ)": {"ζ = 0": [-87, -87, 0, 0, 0, 67, 67, 98, 121, 121, 139, 142, 142, 213, 231], "ζ = 3/8*": [-82, -82, 8, 8, 11, 67, 67, 97, 121, 121, 139, 141, 141, 214, 232], "ζ = 3/4*": [-68, -68, 18, 18, 20, 67, 67, 94, 122, 122, 139, 140, 140, 215, 232], "ζ = 9/8*": [-51, -51, 28, 30, 30, 66, 66, 91, 122, 122, 138, 138, 140, 216, 232], "ζ = 3/2": [-44, -44, 30, 37, 37, 66, 66, 90, 122, 122, 137, 137, 140, 217, 232]}}, "density_of_states": {"bin_width_cm-1": 20, "percent_of_modes": [1, 3, 5, 8, 21, 19, 13, 5, 8, 5, 4, 0], "percent_imaginary": 6.9}, "mean_frequency_cm-1": null, "zero_point_energy_meV_per_atom": null, "vibrational_entropy_J_per_K_mol_atoms": null, "isochoric_heat_capacity_J_per_K_mol_atoms": null}, "ground_state": {"method": "r²SCAN+rVV10", "program": "our DFT code", "energy_above_hull_meV_per_atom": 72, "magnetic_order": "none"}, "notes_on_the_results": {"notes": ["There are imaginary modes at 4 of the 4 wavevectors that were calculated. The lowest calculated mode is 87i cm⁻¹ at Γ. It has 64% of its kinetic energy on As and 29% on Se, and moves the atoms mostly perpendicular to c. As moves furthest. So the crystal would distort at 0 K, unless zero-point motion prevents it. Heat can make such a structure stable, which harmonic phonons can't show.", "The optical frequencies at Γ are without the shift of the longitudinal modes, which takes none above the highest.", "The sums over the modes don't count as values, since they need every mode to be real. With every imaginary mode, which is 6.9% of all, taken as a real one of the same size, the sums over the zone give a mean frequency of 110 cm⁻¹, a zero-point energy of 20.4 meV per atom, and at 298 K an entropy of 44.0 and a heat capacity of 24.3 J/(K·mol of atoms).", "The remaining notes are on the crystal's structure and ground state.", "Another structure of this formula, one built by analogy with a form of Sb₂TeSe₂, in space group R3m, lies 51 meV per atom below the crystal.", "In r²SCAN+rVV10, a gap as narrow as this crystal's is often half the real one, or less."]}, "run_times": {"this_property": ["Our DFT code, r²SCAN+rVV10 single point (5 atoms, 512 k-points): 11 s on 4 vCPUs (AMD EPYC).", "Our DFT code, r²SCAN+rVV10 single point, 21 runs: from 14 s (5 atoms, 512 k-points) to 31 s (10 atoms, 256 k-points) on 16 vCPUs (AMD EPYC), summing to 7.1 min.", "Our DFT code, r²SCAN DFPT permittivity and Born charges with their ground state (5 atoms, 432 k-points, 1,024-point k-mesh for the density and further k-points of its own for the field's response): 55 s on 16 vCPUs (AMD EPYC).", "phonopy, phonon spectrum and thermal properties from given force constants (5 atoms): 2 s on 4 vCPUs (AMD EPYC).", "phonopy, phonon density of states from given force constants (5 atoms): 2 s on 4 vCPUs (AMD EPYC).", "phonopy, phonon dispersion from given force constants (5 atoms): 2 s on 4 vCPUs (AMD EPYC).", "Together these used 2.2 vCPU-hours."]}}